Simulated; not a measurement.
{"formula": "SrS2", "space_group": "C2/c", "property": "Bader charges", "method": {"name": "r²SCAN+rVV10, with Bader's analysis of the density", "program": "our DFT code", "known_error": "In our tests on over 100 crystals, our DFT code's and VASP's mean charges of an element differed by 0.01 e in the median, and by about 0.3 e at most, in perchlorates, where our DFT code's match a calculation with all the electrons."}, "notes": ["A Bader charge is not an oxidation state: in a salt it's usually smaller, and in an alloy it also counts how the atoms share the space.", "Our own script averages the atoms' charges, and gives any maximum of the density on a bond between two like atoms of a non-metal or metalloid to those atoms.", "The remaining notes are on the crystal's structure and ground state.", "The gap in r²SCAN+rVV10 is typically 20 to 30% too narrow, by our tests."], "caution": "The crystal's structure or ground state is in some doubt; see the notes after the results.", "structure": {"cell": {"a": 9.04, "b": 4.529, "c": 8.411, "beta": 118.46}, "sites": [["Sr", "4e", 0, 0.1357, 0.25], ["S", "8f", 0.1605, 0.3641, 0.0247]], "relaxed_in": "r²SCAN+rVV10", "starting_structure": "a calculated one from the Alexandria database"}, "values": {"mean_charges_e": {"Sr": 1.54, "S": -0.77}, "mean_basin_volumes_Å3": {"Sr": 18.6, "S": 28.5}}, "ground_state": {"method": "r²SCAN+rVV10", "program": "our DFT code", "energy_above_hull_meV_per_atom": 18, "magnetic_order": "none"}, "notes_on_the_results": {"notes": ["The remaining notes are on the crystal's structure and ground state.", "Another structure of this formula, a measured one (COD 2107167) in space group I4/mcm, lies 14 meV per atom below the crystal."]}, "run_times": {"this_property": ["Our DFT code, r²SCAN+rVV10 single point with Bader charges (6 atoms, 256 k-points): 12 s on 4 vCPUs (AMD EPYC)."]}}